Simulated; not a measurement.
{"material": "amorphous Fe₇₄B₁₅W₁₁", "nominal_atomic_percent": {"B": 15.0, "Fe": 74.0, "W": 11.0}, "how_its_cells_were_made": "The learned potential PET-OMat-S 1.0 cooled 4 melts of about 100 atoms (starting temperature 3400 to 4400 K) at 93 to 120 K/ps, with its pressure corrected to DFT's, to 45% of their starting temperature, and then to 300 K in a few ps. VASP, in r²SCAN at one k-point, with collinear spin from a ferromagnetic start, then relaxed each glass's atoms and volume at 0 K. So fast a quench leaves more disorder than a real glass has, and the composition may really crystallise or unmix.", "cell": "Number 3 of 4. One cell's values scatter about the glass's.", "atoms_in_the_cell": {"B": 14, "Fe": 72, "W": 11}, "structure": {"method": "A learned potential's quench, relaxed in r²SCAN by VASP.", "cubic_cell_side_angstrom": 10.358, "positions_angstrom": {"B": [[10.1, 5.71, 7.44], [0.75, 4.3, 4.9], [4.55, 1.09, 7.86], [2.52, 7.85, 8.71], [10.27, 0.23, 8.71], [9.35, 8.12, 3.5], [4.13, 6.1, 3.08], [4.82, 6.03, 7.49], [6.65, 3.98, 8.69], [5.98, 2.35, 0.65], [1.52, 0.25, 4.66], [7.65, 7.7, 9.17], [0.55, 3.61, 0.73], [7.88, 4.78, 9.74]], "Fe": [[8.43, 0.47, 9.62], [4.06, 2.6, 1.16], [0.82, 10.04, 0.5], [7.66, 2.71, 9.92], [3.0, 0.52, 6.25], [9.47, 8.71, 9.5], [2.6, 2.23, 7.84], [2.44, 3.74, 9.84], [8.98, 4.68, 1.15], [1.54, 8.93, 5.89], [9.8, 10.01, 4.64], [2.81, 7.52, 1.98], [6.66, 1.9, 7.63], [3.26, 9.53, 4.05], [3.38, 4.57, 7.58], [7.71, 8.66, 5.42], [9.37, 5.18, 5.55], [8.72, 1.61, 3.52], [1.18, 5.51, 0.94], [3.6, 5.0, 1.37], [9.54, 9.43, 7.13], [1.91, 2.89, 1.99], [7.3, 0.88, 1.43], [10.03, 4.05, 9.37], [1.48, 5.68, 8.7], [3.04, 0.23, 1.76], [0.6, 7.61, 7.76], [3.45, 8.89, 10.33], [4.19, 9.33, 8.02], [8.4, 7.12, 7.32], [4.85, 2.95, 9.04], [7.45, 9.01, 0.55], [0.62, 1.01, 6.71], [10.05, 3.68, 3.09], [2.63, 7.22, 4.38], [7.59, 4.12, 4.21], [1.74, 9.79, 8.42], [7.21, 6.4, 5.09], [10.0, 7.49, 5.39], [4.55, 2.51, 6.33], [7.48, 6.56, 0.65], [2.58, 3.49, 5.63], [3.08, 1.04, 9.85], [5.93, 4.51, 0.46], [9.4, 6.32, 9.44], [2.46, 4.69, 3.52], [0.85, 0.86, 2.72], [9.17, 9.79, 2.1], [8.95, 2.84, 5.73], [3.24, 7.37, 6.89], [1.27, 7.69, 10.28], [9.78, 7.49, 1.42], [5.83, 7.65, 6.8], [5.36, 1.34, 2.6], [0.77, 2.23, 4.65], [0.84, 1.87, 9.48], [6.43, 6.01, 8.79], [4.77, 3.75, 3.48], [6.22, 5.57, 2.83], [8.44, 4.42, 7.72], [8.55, 5.99, 3.12], [5.15, 7.02, 1.3], [7.38, 7.93, 2.76], [7.04, 10.13, 3.68], [7.09, 9.48, 7.99], [7.24, 3.19, 2.13], [9.17, 1.98, 8.01], [8.07, 0.62, 6.05], [0.64, 3.67, 7.15], [5.72, 8.2, 9.59], [1.0, 8.82, 3.17], [1.52, 5.82, 6.07]], "W": [[0.54, 6.21, 3.42], [5.37, 10.16, 5.82], [3.31, 1.69, 3.95], [4.34, 5.59, 5.31], [5.58, 0.46, 9.86], [6.41, 2.07, 4.8], [3.82, 6.25, 9.51], [9.58, 1.94, 1.09], [5.19, 7.91, 4.13], [6.27, 4.39, 6.52], [5.2, 9.38, 1.86]]}}, "density": {"method": "The volume that VASP's r²SCAN gave after the learned potential's quench.", "known_error": "Against 31 measured amorphous metals it was 3% high on average, and its root-mean-square error in a change was 9%.", "g_per_cm3": 9.25}}